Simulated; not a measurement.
{"formula": "Cs2KCrF6", "space_group": "Fm-3m", "property": "electric field gradients and quadrupole couplings", "method": {"name": "r²SCAN+U (U = 1 eV on Cr)", "program": "dft", "known_error": "In our tests on 74 crystals, none a known magnet or with a U, 83 quadrupole couplings lay typically 10% from the measured ones, but small ones can be far off, and in four salts with nearly degenerate d orbitals Fe's Mössbauer splittings were mostly 1.6 to 3 times too large."}, "notes": ["The gradients are for atoms at rest. Vzz is the tensor's principal value of largest size.", "The gradients are those of the magnetic state, whose order, uneven filling of the orbitals or slight distortion can give a site a gradient or an asymmetry that the structure's symmetry forbids. Where it makes a site's atoms differ, the largest is given.", "The remaining notes are on the crystal's structure and ground state.", "In our tests on five chlorides and bromides, the gap in r²SCAN with a U was up to 1.5 eV too narrow. We have tested no fluoride, whose gap may be several eV too narrow.", "r²SCAN+U can choose the wrong magnetic order, or give one to a crystal that really has none."], "caution": "The crystal's structure or ground state is in some doubt; see the notes after the results.", "values": {"sites": {"Cs": {"Vzz_1e21_V_per_m2": 0.0}, "K": {"Vzz_1e21_V_per_m2": 0.0}, "Cr": {"Vzz_1e21_V_per_m2": 0.0}, "F": {"Vzz_1e21_V_per_m2": 7.42, "asymmetry": 0.0, "Vzz_axis": "along ⟨100⟩ (towards a neighbouring Cr)"}}}, "structure": {"cell": {"a": 8.994}, "sites": [["Cs", "8c", 0.25, 0.25, 0.25], ["K", "4a", 0, 0, 0], ["Cr", "4b", 0.5, 0.5, 0.5], ["F", "24e", 0.2861, 0, 0]], "relaxed_in": "r²SCAN+U (U = 1 eV on Cr)", "starting_structure": "a measured one from the Crystallography Open Database"}, "ground_state": {"method": "r²SCAN+U", "program": "dft", "energy_above_hull_meV_per_atom": 0, "magnetic_order": "ferromagnetic", "kind_of_order_is_decided_in_this_method": false}, "notes_on_the_results": {"notes": ["Among the atoms of F, Vzz lies along 3 different directions.", "By Löwdin's projections, F's p orbital along the axis of Vzz holds 1.82 electrons, and the two across it 1.91 each on average. These counts move charge from anions to cations, so they compare only between sites with like neighbours, and to about 0.03 electron. In our tests an imbalance of under 0.2 electron followed the gradient poorly.", "The remaining notes are on the crystal's structure and ground state.", "The magnetic order is undecided, since the lowest states are too close to rank with confidence."]}, "run_times": {"this_property": ["r²SCAN+U single point with electric field gradients (10 atoms, 6×6×6 k-mesh, spin-polarised): 13 s on 4 vCPUs (AMD EPYC).", "r²SCAN+U single point (10 atoms, 6×6×6 k-mesh, spin-polarised): 14 s on 4 vCPUs (AMD EPYC).", "Together these used 1.8 vCPU-minutes."]}}